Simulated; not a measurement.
{"formula": "AgAuCl2", "space_group": "C2/m", "property": "Bader charges", "method": {"name": "r²SCAN+rVV10, with Bader's analysis of the density", "program": "our DFT code", "known_error": "In our tests on over 100 crystals, our DFT code's and VASP's mean charges of an element differed by 0.01 e in the median, and by about 0.3 e at most, in perchlorates, where our DFT code's match a calculation with all the electrons."}, "notes": ["A Bader charge is not an oxidation state: in a salt it's usually smaller, and in an alloy it also counts how the atoms share the space.", "Our own script averages the atoms' charges, and gives any maximum of the density on a bond between two like atoms of a non-metal or metalloid to those atoms.", "The values leave out spin–orbit coupling.", "The remaining notes are on the crystal's structure and ground state.", "r²SCAN+rVV10 puts Cu's and Ag's filled d levels too high, so such a compound's gap is typically 1 to 2 eV too narrow, and can close."], "caution": "The crystal's structure or ground state is in some doubt; see the notes after the results.", "structure": {"cell": {"a": 9.888, "b": 3.783, "c": 4.939, "beta": 96.2}, "sites": [["Ag", "2a", 0, 0, 0], ["Au", "2d", 0, 0.5, 0.5], ["Cl", "4i", 0.3294, 0, 0.779]], "relaxed_in": "r²SCAN+rVV10", "starting_structure": "a calculated one from the Alexandria database"}, "values": {"mean_charges_e": {"Ag": 0.58, "Au": 0.29, "Cl": -0.43}, "mean_basin_volumes_Å3": {"Ag": 18.7, "Au": 25.2, "Cl": 24.0}}, "ground_state": {"method": "r²SCAN+rVV10", "program": "our DFT code", "energy_above_hull_meV_per_atom": 59, "magnetic_order": "none"}, "notes_on_the_results": {"notes": ["The remaining notes are on the crystal's structure and ground state.", "The crystal's relaxation moved far from the starting structure."]}, "run_times": {"this_property": ["Our DFT code, r²SCAN+rVV10 single point with Bader charges (4 atoms, 480 k-points): 20 s on 4 vCPUs (Intel Xeon)."]}}